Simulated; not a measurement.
{"material": "β-Ga₂O₃/β-AlGaO₃ on β-AlGaO₃(−201)", "family": "junctions of β-Ga₂O₃'s alloys", "design": {"substrate": "beta-AlGaO3", "face": "-201", "first": "beta-Ga2O3", "second": "beta-AlGaO3"}, "junction": "β-Ga₂O₃/β-AlGaO₃ on β-AlGaO₃(−201)", "structure": "β-gallia", "substrate": "β-AlGaO₃", "face": "(−201)", "method": {"program": "dft", "version": "0.2.0 for most permittivities and relaxations of superlattices", "settings": "PAW at 520 eV. Each layer is relaxed in r²SCAN as a strained bulk crystal. Its band edges are those of a dielectric-dependent hybrid, which is PBE0 with its share of exact exchange set once to the inverse of the layer's electronic permittivity in r²SCAN. r²SCAN adds the shifts from a finer k-mesh and from spin–orbit coupling. The potentials at the atoms of an r²SCAN superlattice line up the two layers, whose middles are held while the interfaces relax, and the barriers are the mean of its two interfaces'."}, "check_against_measurements": {"summary": "The barrier for electrons was compared with 10 measured junctions of β-(Al,Ga)₂O₃ on β-Ga₂O₃ (Bhuiyan et al., 2020, 2021 and 2023; Wakabayashi et al., 2018), each a valence offset from photoemission plus measured gaps, with up to 52% Al, which was rounded to eighths. Its mean error was 0.07 eV in a value and 0.12 eV in a change between two junctions, but nine of the ten come from one laboratory and are uncertain by 0.15 to 0.2 eV, and four are on (100), which isn't offered here since its calculated value depends by up to 0.2 eV on where the alloy's cell is cut. The barrier for holes, on which the type of alignment rests, failed its check, and the face's effect, alloys with In or more Al, other substrates and the gaps are unchecked.", "properties": {"barrier for electrons": {"bar": "met", "least_change_taken_as_resolved": "0.2 eV"}}, "failed": {"barrier for holes": "an error in a change of 0.133 eV, against a bar of 0.06 and 0.125 for predicting no change"}}, "warnings": "An alloy is one small ordered cell, the interfaces are undoped, and the atoms don't vibrate. Whether a layer could be grown, or would relax its strain, separate or take another structure, is untested.", "definitions": "The barrier for electrons is the second layer's conduction edge less the first's, and that for holes is the first's valence edge less the second's. Of the four methods, the last is the result, and the only one that the check against measurements speaks of. The substrate only sets the lattice in the plane. Strain is positive under tension, against a lattice that in an alloy is interpolated linearly between calculated ones.", "barriers_from_the_first_layer_into_the_second_eV": {"r²SCAN": {"electrons": 0.786, "holes": -0.008}, "HSE06": {"electrons": 0.742, "holes": 0.005}, "dielectric-dependent hybrid": {"electrons": 0.87, "holes": 0.221}, "that hybrid with spin–orbit coupling": {"electrons": 0.87, "holes": 0.221}}, "calculated_alignment": "straddling (type I)", "layers": [{"material": "β-Ga₂O₃", "is_an_ordered_model_of_an_alloy": false, "strains_along_the_cell_vectors_in_the_plane_percent": [-1.86, -2.14], "principal_strains_in_the_plane_percent": [-2.14, -1.86], "strain_along_the_growth_percent": 1.57, "mean_bonds_A": {"Ga–O": 1.98, "Ga–O in tetrahedra": 1.834}, "electronic_permittivity_r2scan": 3.74, "share_of_exact_exchange": 0.267, "orbitals_of_the_edges_r2scan": {"valence": {"O 2p": 0.987, "Ga 3d": 0.008}, "conduction": {"O 2s": 0.323, "O 2p": 0.009, "Ga 4s": 0.649, "Ga 4p": 0.018}}, "gap_eV": {"r²SCAN": 3.173, "HSE06": 4.336, "dielectric-dependent hybrid": 5.244, "that hybrid with spin–orbit coupling": 5.244}, "structure_before_relaxing_A": {"symbols": ["O", "O", "O", "O", "O", "O", "O", "O", "O", "O", "O", "O", "Ga", "Ga", "Ga", "Ga", "Ga", "Ga", "Ga", "Ga"], "cell": [[14.462054, 0.0, 0.0], [0.0, 2.974, 0.0], [3.468443, 0.0, 4.747957]], "positions": [[3.254588, 0.0, 1.030307], [10.485615, 1.487, 1.030307], [12.838873, 0.0, 1.044551], [5.607846, 1.487, 1.044551], [8.092316, 0.0, 1.258209], [15.323344, 1.487, 1.258209], [9.838181, 0.0, 3.489748], [2.607154, 1.487, 3.489748], [5.091625, 0.0, 3.703406], [12.322652, 1.487, 3.703406], [14.67591, 0.0, 3.71765], [7.444883, 1.487, 3.71765], [4.937909, 0.0, 0.028488], [12.168936, 1.487, 0.028488], [12.992589, 0.0, 4.719469], [5.761561, 1.487, 4.719469], [14.49582, 0.0, 1.827963], [7.264793, 1.487, 1.827963], [3.434678, 0.0, 2.919994], [10.665705, 1.487, 2.919994]]}, "structure_after_relaxing_A": {"symbols": ["O", "O", "O", "O", "O", "O", "O", "O", "O", "O", "O", "O", "Ga", "Ga", "Ga", "Ga", "Ga", "Ga", "Ga", "Ga"], "cell": [[14.462054, 0.0, 0.0], [0.0, 2.974, 0.0], [3.372499, 0.0, 4.764345]], "positions": [[3.223642, -0.0, 1.024699], [10.45467, 1.487, 1.024699], [12.805206, -0.0, 1.069778], [5.574179, 1.487, 1.069778], [8.061785, -0.0, 1.262437], [15.292812, 1.487, 1.262437], [9.772768, -0.0, 3.501909], [2.541741, 1.487, 3.501909], [5.029347, -0.0, 3.694567], [12.260374, 1.487, 3.694567], [14.610911, 0.0, 3.739646], [7.379884, 1.487, 3.739646], [4.958981, -0.0, 0.008837], [12.190009, 1.487, 0.008837], [12.875572, -0.0, 4.755509], [5.644545, 1.487, 4.755509], [14.438031, -0.0, 1.887789], [7.207004, 1.487, 1.887789], [3.396522, -0.0, 2.876556], [10.627549, 1.487, 2.876556]]}}, {"material": "β-AlGaO₃", "is_an_ordered_model_of_an_alloy": true, "strains_along_the_cell_vectors_in_the_plane_percent": [0.0, 0.0], "principal_strains_in_the_plane_percent": [0.0, 0.0], "strain_along_the_growth_percent": -0.14, "mean_bonds_A": {"Al–O": 1.932, "Ga–O in tetrahedra": 1.842}, "electronic_permittivity_r2scan": 3.34, "share_of_exact_exchange": 0.299, "orbitals_of_the_edges_r2scan": {"valence": {"O 2p": 0.981, "Ga 4p": 0.007}, "conduction": {"O 2s": 0.309, "O 2p": 0.058, "Al 3s": 0.198, "Ga 4s": 0.426, "Ga 4p": 0.007}}, "gap_eV": {"r²SCAN": 3.95, "HSE06": 5.083, "dielectric-dependent hybrid": 6.335, "that hybrid with spin–orbit coupling": 6.335}, "structure_before_relaxing_A": {"symbols": ["O", "O", "O", "O", "O", "O", "O", "O", "O", "O", "O", "O", "Al", "Al", "Al", "Al", "Ga", "Ga", "Ga", "Ga"], "cell": [[14.462054, 0.0, 0.0], [0.0, 2.974, 0.0], [3.370981, 0.0, 4.613706]], "positions": [[3.233438, 0.0, 1.001174], [10.464465, 1.487, 1.001174], [12.817431, 0.0, 1.015015], [5.586404, 1.487, 1.015015], [8.066489, 0.0, 1.222632], [15.297516, 1.487, 1.222632], [9.766546, 0.0, 3.391074], [2.535519, 1.487, 3.391074], [5.015604, 0.0, 3.598691], [12.246631, 1.487, 3.598691], [14.599597, 0.0, 3.612532], [7.36857, 1.487, 3.612532], [4.937324, 0.0, 0.027682], [12.168351, 1.487, 0.027682], [12.895711, 0.0, 4.586024], [5.664684, 1.487, 4.586024], [14.458297, 0.0, 1.776277], [7.22727, 1.487, 1.776277], [3.374738, 0.0, 2.837429], [10.605765, 1.487, 2.837429]]}, "structure_after_relaxing_A": {"symbols": ["O", "O", "O", "O", "O", "O", "O", "O", "O", "O", "O", "O", "Al", "Al", "Al", "Al", "Ga", "Ga", "Ga", "Ga"], "cell": [[14.462054, 0.0, 0.0], [0.0, 2.974, 0.0], [3.391193, 0.0, 4.607455]], "positions": [[3.250216, -0.0, 0.974133], [10.481243, 1.487, 0.974133], [12.80004, -0.0, 0.975283], [5.569013, 1.487, 0.975283], [8.118379, -0.0, 1.18213], [15.349406, 1.487, 1.18213], [9.734869, 0.0, 3.425325], [2.503841, 1.487, 3.425325], [5.053207, -0.0, 3.632172], [12.284234, 1.487, 3.632172], [14.603032, -0.0, 3.633322], [7.372004, 1.487, 3.633322], [4.919969, -0.0, 0.009762], [12.150996, 1.487, 0.009762], [12.933278, -0.0, 4.597693], [5.702251, 1.487, 4.597693], [14.450998, -0.0, 1.769082], [7.21997, 1.487, 1.769082], [3.40225, -0.0, 2.838372], [10.633277, 1.487, 2.838372]]}}], "superlattice": {"thicknesses_A": {"β-AlGaO₃": 13.8, "β-Ga₂O₃": 14.3}, "atoms_held": [1, 4, 7, 10, 13, 16, 19, 22, 25, 28, 31, 34, 37, 40, 43, 46, 49, 52, 55, 58, 61, 64, 67, 70, 73, 76, 79, 82, 85, 88, 91, 94, 97, 100, 103, 106, 109, 112, 115, 118], "structure_before_relaxing_A": {"symbols": ["O", "O", "O", "O", "O", "O", "O", "O", "O", "O", "O", "O", "O", "O", "O", "O", "O", "O", "O", "O", "O", "O", "O", "O", "O", "O", "O", "O", "O", "O", "O", "O", "O", "O", "O", "O", "Al", "Al", "Al", "Al", "Al", "Al", "Al", "Al", "Al", "Al", "Al", "Al", "Ga", "Ga", "Ga", "Ga", "Ga", "Ga", "Ga", "Ga", "Ga", "Ga", "Ga", "Ga", "O", "O", "O", "O", "O", "O", "O", "O", "O", "O", "O", "O", "O", "O", "O", "O", "O", "O", "O", "O", "O", "O", "O", "O", "O", "O", "O", "O", "O", "O", "O", "O", "O", "O", "O", "O", "Ga", "Ga", "Ga", "Ga", "Ga", "Ga", "Ga", "Ga", "Ga", "Ga", "Ga", "Ga", "Ga", "Ga", "Ga", "Ga", "Ga", "Ga", "Ga", "Ga", "Ga", "Ga", "Ga", "Ga"], "cell": [[14.462054, 0.0, 0.0], [0.0, 2.974, 0.0], [5.829022, 0.0, 28.1154]], "positions": [[3.250216, 0.0, 0.974133], [6.641409, 0.0, 5.581588], [10.032602, 0.0, 10.189043], [10.481243, 1.487, 0.974133], [13.872436, 1.487, 5.581588], [2.801575, 1.487, 10.189043], [12.80004, 0.0, 0.975283], [1.729179, 0.0, 5.582738], [5.120372, 0.0, 10.190193], [5.569013, 1.487, 0.975283], [8.960206, 1.487, 5.582738], [12.351399, 1.487, 10.190193], [8.118379, 0.0, 1.18213], [11.509572, 0.0, 5.789585], [14.900765, 0.0, 10.39704], [0.887352, 1.487, 1.18213], [4.278545, 1.487, 5.789585], [7.669738, 1.487, 10.39704], [9.734869, 0.0, 3.425325], [13.126062, 0.0, 8.03278], [16.517255, 0.0, 12.640235], [2.503841, 1.487, 3.425325], [5.895034, 1.487, 8.03278], [9.286227, 1.487, 12.640235], [5.053207, 0.0, 3.632172], [8.4444, 0.0, 8.239627], [11.835593, 0.0, 12.847082], [12.284234, 1.487, 3.632172], [15.675427, 1.487, 8.239627], [4.604566, 1.487, 12.847082], [14.603032, 0.0, 3.633322], [3.532171, 0.0, 8.240777], [6.923364, 0.0, 12.848232], [7.372004, 1.487, 3.633322], [10.763197, 1.487, 8.240777], [14.15439, 1.487, 12.848232], [4.919969, 0.0, 0.009762], [8.311162, 0.0, 4.617217], [11.702355, 0.0, 9.224672], [12.150996, 1.487, 0.009762], [1.080135, 1.487, 4.617217], [4.471328, 1.487, 9.224672], [12.933278, 0.0, 4.597693], [16.324471, 0.0, 9.205148], [5.25361, 0.0, 13.812603], [5.702251, 1.487, 4.597693], [9.093444, 1.487, 9.205148], [12.484637, 1.487, 13.812603], [14.450998, 0.0, 1.769082], [3.380137, 0.0, 6.376537], [6.77133, 0.0, 10.983992], [7.21997, 1.487, 1.769082], [10.611163, 1.487, 6.376537], [14.002356, 1.487, 10.983992], [3.40225, 0.0, 2.838372], [6.793443, 0.0, 7.445827], [10.184636, 0.0, 12.053282], [10.633277, 1.487, 2.838372], [14.02447, 1.487, 7.445827], [2.953609, 1.487, 12.053282], [13.397221, 0.0, 14.847064], [16.76972, 0.0, 19.611409], [5.680165, 0.0, 24.375754], [6.166195, 1.487, 14.847064], [9.538694, 1.487, 19.611409], [12.911193, 1.487, 24.375754], [8.516731, 0.0, 14.892143], [11.88923, 0.0, 19.656488], [15.261729, 0.0, 24.420833], [15.747758, 1.487, 14.892143], [4.658203, 1.487, 19.656488], [8.030702, 1.487, 24.420833], [3.77331, 0.0, 15.084802], [7.145809, 0.0, 19.849147], [10.518308, 0.0, 24.613492], [11.004337, 1.487, 15.084802], [14.376836, 1.487, 19.849147], [17.749335, 1.487, 24.613492], [5.484293, 0.0, 17.324274], [8.856792, 0.0, 22.088619], [12.229291, 0.0, 26.852964], [12.71532, 1.487, 17.324274], [16.087819, 1.487, 22.088619], [19.460318, 1.487, 26.852964], [15.202926, 0.0, 17.516932], [18.575425, 0.0, 22.281277], [7.48587, 0.0, 27.045622], [7.971899, 1.487, 17.516932], [11.344398, 1.487, 22.281277], [14.716897, 1.487, 27.045622], [10.322436, 0.0, 17.562011], [13.694935, 0.0, 22.326356], [17.067434, 0.0, 27.090701], [17.553463, 1.487, 17.562011], [6.463908, 1.487, 22.326356], [9.836407, 1.487, 27.090701], [15.13256, 0.0, 13.831202], [4.043005, 0.0, 18.595547], [7.415504, 0.0, 23.359892], [7.901534, 1.487, 13.831202], [11.274033, 1.487, 18.595547], [14.646532, 1.487, 23.359892], [8.587097, 0.0, 18.577874], [11.959596, 0.0, 23.342219], [15.332095, 0.0, 28.106564], [15.818124, 1.487, 18.577874], [19.190623, 1.487, 23.342219], [8.101068, 1.487, 28.106564], [10.149556, 0.0, 15.710154], [13.522055, 0.0, 20.474499], [16.894554, 0.0, 25.238844], [17.380583, 1.487, 15.710154], [6.291028, 1.487, 20.474499], [9.663527, 1.487, 25.238844], [13.570101, 0.0, 16.698921], [16.9426, 0.0, 21.463266], [5.853045, 0.0, 26.227611], [6.339074, 1.487, 16.698921], [9.711573, 1.487, 21.463266], [13.084072, 1.487, 26.227611]]}, "structure_after_relaxing_A": {"symbols": ["O", "O", "O", "O", "O", "O", "O", "O", "O", "O", "O", "O", "O", "O", "O", "O", "O", "O", "O", "O", "O", "O", "O", "O", "O", "O", "O", "O", "O", "O", "O", "O", "O", "O", "O", "O", "Al", "Al", "Al", "Al", "Al", "Al", "Al", "Al", "Al", "Al", "Al", "Al", "Ga", "Ga", "Ga", "Ga", "Ga", "Ga", "Ga", "Ga", "Ga", "Ga", "Ga", "Ga", "O", "O", "O", "O", "O", "O", "O", "O", "O", "O", "O", "O", "O", "O", "O", "O", "O", "O", "O", "O", "O", "O", "O", "O", "O", "O", "O", "O", "O", "O", "O", "O", "O", "O", "O", "O", "Ga", "Ga", "Ga", "Ga", "Ga", "Ga", "Ga", "Ga", "Ga", "Ga", "Ga", "Ga", "Ga", "Ga", "Ga", "Ga", "Ga", "Ga", "Ga", "Ga", "Ga", "Ga", "Ga", "Ga"], "cell": [[14.462054, 0.0, 0.0], [0.0, 2.974, 0.0], [5.829022, 0.0, 28.1154]], "positions": [[3.292571, 0.0, 0.964199], [6.641409, 0.0, 5.581588], [10.035945, -0.0, 10.181811], [10.523598, 1.487, 0.964199], [13.872436, 1.487, 5.581588], [2.804918, 1.487, 10.181811], [12.806625, -0.0, 0.936354], [1.729179, 0.0, 5.582738], [5.117593, 0.0, 10.195651], [5.575598, 1.487, 0.936354], [8.960206, 1.487, 5.582738], [12.34862, 1.487, 10.195651], [8.077779, 0.0, 1.199104], [11.509572, 0.0, 5.789585], [14.900591, -0.0, 10.403624], [0.846752, 1.487, 1.199104], [4.278545, 1.487, 5.789585], [7.669564, 1.487, 10.403624], [9.735042, 0.0, 3.418741], [13.126061, 0.0, 8.03278], [16.557855, 0.0, 12.623261], [2.504015, 1.487, 3.418741], [5.895034, 1.487, 8.03278], [9.326828, 1.487, 12.623261], [5.055986, 0.0, 3.626714], [8.4444, 0.0, 8.239627], [11.829008, 0.0, 12.886011], [12.287013, 1.487, 3.626714], [15.675427, 1.487, 8.239627], [4.597981, 1.487, 12.886011], [14.599688, 0.0, 3.640554], [3.53217, 0.0, 8.240777], [6.881008, -0.0, 12.858166], [7.368661, 1.487, 3.640554], [10.763197, 1.487, 8.240777], [14.112035, 1.487, 12.858166], [4.947201, 0.0, -0.036018], [8.311162, 0.0, 4.617217], [11.702581, 0.0, 9.222723], [12.178228, 1.487, -0.036018], [1.080135, 1.487, 4.617217], [4.471554, 1.487, 9.222723], [12.933052, -0.0, 4.599642], [16.324471, 0.0, 9.205148], [5.226378, -0.0, 13.858383], [5.702025, 1.487, 4.599642], [9.093444, 1.487, 9.205148], [12.457405, 1.487, 13.858383], [14.421206, 0.0, 1.781277], [3.380136, 0.0, 6.376538], [6.769195, -0.0, 10.994521], [7.190179, 1.487, 1.781277], [10.611163, 1.487, 6.376538], [14.000222, 1.487, 10.994521], [3.404384, 0.0, 2.827844], [6.793443, 0.0, 7.445828], [10.214427, -0.0, 12.041088], [10.635411, 1.487, 2.827844], [14.02447, 1.487, 7.445828], [2.9834, 1.487, 12.041088], [13.358898, -0.0, 14.857668], [16.76972, 0.0, 19.611409], [5.675767, -0.0, 24.384077], [6.127871, 1.487, 14.857668], [9.538693, 1.487, 19.611409], [12.906794, 1.487, 24.384077], [8.517378, -0.0, 14.923372], [11.88923, 0.0, 19.656488], [15.264266, 0.0, 24.415706], [15.748405, 1.487, 14.923372], [4.658203, 1.487, 19.656488], [8.033239, 1.487, 24.415706], [3.815435, -0.0, 15.069046], [7.145809, 0.0, 19.849147], [10.517441, 0.0, 24.605973], [11.046462, 1.487, 15.069046], [14.376836, 1.487, 19.849147], [17.748468, 1.487, 24.605973], [5.48516, 0.0, 17.331792], [8.856792, 0.0, 22.088619], [12.187166, 0.0, 26.86872], [12.716187, 1.487, 17.331792], [16.087819, 1.487, 22.088619], [19.418193, 1.487, 26.86872], [15.200389, 0.0, 17.522059], [18.575425, 0.0, 22.281277], [7.485223, 0.0, 27.014394], [7.969362, 1.487, 17.522059], [11.344398, 1.487, 22.281277], [14.71625, 1.487, 27.014394], [10.326834, 0.0, 17.553688], [13.694935, 0.0, 22.326356], [17.105757, 0.0, 27.080097], [17.557861, 1.487, 17.553688], [6.463908, 1.487, 22.326356], [9.87473, 1.487, 27.080097], [15.107046, 0.0, 13.873891], [4.043005, 0.0, 18.595547], [7.414302, -0.0, 23.361625], [7.876019, 1.487, 13.873891], [11.274032, 1.487, 18.595547], [14.645329, 1.487, 23.361625], [8.5883, 0.0, 18.57614], [11.959596, 0.0, 23.342219], [15.35761, 0.0, 28.063874], [15.819327, 1.487, 18.57614], [19.190623, 1.487, 23.342219], [8.126583, 1.487, 28.063874], [10.180672, 0.0, 15.696735], [13.522055, 0.0, 20.474499], [16.896555, 0.0, 25.228967], [17.411699, 1.487, 15.696735], [6.291028, 1.487, 20.474499], [9.665528, 1.487, 25.228967], [13.568101, 0.0, 16.708798], [16.9426, 0.0, 21.463266], [5.821929, -0.0, 26.24103], [6.337074, 1.487, 16.708798], [9.711573, 1.487, 21.463266], [13.052956, 1.487, 26.24103]]}}, "run_times": ["r²SCAN relaxation of a strained layer in the DFT code, 2 runs (20 atoms): 19 to 27 s each on 16 vCPUs (AMD EPYC, Intel Xeon).", "r²SCAN bands and permittivity of a strained layer in the DFT code, 2 runs (20 atoms): 112 to 202 s each on 16 vCPUs (AMD EPYC).", "r²SCAN, HSE06, dielectric-dependent hybrid and spin–orbit levels of a strained layer in the DFT code, 2 runs (20 atoms): 49 to 102 s each on 16 vCPUs (AMD EPYC).", "r²SCAN relaxation of the superlattice (120 atoms): 258 s on 16 vCPUs (Intel Xeon)."]}